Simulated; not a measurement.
{"formula": "FrCu2Cl6", "space_group": "C2/m", "property": "a calculation that gave no result", "of": {"calculation": "magnetocrystalline anisotropy", "settings": {"functional": "r2SCAN", "self-consistent": false}}, "method": {"name": "magnetocrystalline anisotropy, for the crystal as relaxed in r²SCAN+rVV10", "program": "dft"}, "notes": ["The remaining notes are on the crystal's structure and ground state.", "Nearly all the compounds of Fr from which the hull is built are copies of like elements' compounds, so a missing competing phase is likelier than usual.", "r²SCAN binds monovalent Cu in halides too weakly against divalent Cu and the metal, by 0.3 to 0.5 eV for each Cu atom in our tests against measurement. So it makes the real CuCl, CuBr and CuI unstable, and halides with less Cu too stable.", "r²SCAN+rVV10 can choose the wrong magnetic order, or give one to a crystal that really has none."], "caution": "The crystal's structure or ground state is in some doubt; see the notes after the results.", "structure": {"cell": {"a": 10.344, "b": 5.895, "c": 7.585, "beta": 97.63}, "sites": [["Fr", "2a", 0, 0, 0], ["Cu", "4i", 0.357, 0, 0.5786], ["Cl", "4i", 0.1532, 0, 0.4535], ["Cl", "4i", 0.4296, 0, 0.3127], ["Cl", "4i", 0.3112, 0, 0.8516]], "relaxed_in": "r²SCAN+rVV10", "starting_structure": "a guess, made by putting other elements into another crystal's structure, with its cell estimated from like compounds, by learned potentials and a fit to DFT's volumes"}, "ground_state": {"method": "r²SCAN+rVV10", "program": "dft", "energy_above_hull_meV_per_atom": 10, "magnetic_order": "antiferromagnetic"}, "notes_on_the_results": {"notes": ["The anisotropy is not settled, since second variation couldn't be solved, and self-consistent runs alone aren't made for an order of so low a symmetry. The finest k-mesh has 50 points, with a smearing of 0.05 eV.", "The remaining notes are on the crystal's structure and ground state.", "The crystal's relaxation moved far from the starting structure.", "In r²SCAN+rVV10, a gap as narrow as this crystal's is often half the real one, or less."]}, "run_times": {"this_calculation": ["r²SCAN single point with force-theorem magnetic anisotropy, stopped by an error (18 atoms, 50 k-points, spin-polarised): 1.8 min on 16 vCPUs (Intel Xeon).", "r²SCAN single point (18 atoms, 50 k-points, spin-polarised): 22 s on 16 vCPUs (AMD EPYC).", "pymatgen, Ewald sums of magnetic dipoles: 1 s on 4 vCPUs (Intel Xeon).", "Together these used 35 vCPU-minutes."]}}